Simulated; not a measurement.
{"formula": "Rb2PbThSe4", "space_group": "P2/m", "property": "lattice thermal conductivity", "of": {"temperature_K": 600}, "method": {"name": "the phonons' Boltzmann equation with three-phonon, four-phonon and isotope scattering, and wave-like tunnelling between branches, on forces from r²SCAN+rVV10", "program": "The DFT code, phono3py 4.13 and FourPhonon 1.3, with our own scripts for the force constants", "known_error": "In our tests near 300 K, some in PBEsol, crystals that were too anharmonic for this method or had imaginary modes came out at 0.3 to 4 times the measured value."}, "notes": ["The crystal is taken as perfectly ordered, and any mixing of its elements on one kind of site, as in a solid solution, would usually lower the conductivity, and greatly if their masses differ widely.", "An element's sites are numbered in the order in which the structure lists them.", "Wavevectors q are in the reciprocal axes of the conventional cell.", "The vibrations are calculated without spin–orbit coupling, which can shift them with such heavy atoms."], "caution": "Some of these results are doubtful; see the notes after them.", "values": {"conductivity_W_per_m_K": null}, "structure": {"cell": {"a": 7.649, "b": 4.393, "c": 8.235, "beta": 107.54}, "sites": [["Rb", "1a", 0, 0, 0], ["Rb", "1e", 0.5, 0.5, 0], ["Pb", "1f", 0, 0.5, 0.5], ["Th", "1g", 0.5, 0, 0.5], ["Se", "2m", 0.2542, 0, 0.7057], ["Se", "2n", 0.2792, 0.5, 0.2973]], "relaxed_in": "r²SCAN+rVV10", "starting_structure": "a calculated one from the Alexandria database"}, "ground_state": {"method": "r²SCAN+rVV10", "program": "dft", "energy_above_hull_meV_per_atom": 0, "magnetic_order": "none"}, "notes_on_the_results": {"notes": ["The conductivity isn't settled, since in displacements as large as thermal motion's at 600 K the cubic forces are 30.7% of the harmonic ones, and we trust force constants of the lattice at rest only up to 30%. Its phonons' widths are on average 6.6% of their frequencies. The fitted force constants give no imaginary phonon.", "The solution itself came to 0.72 W/(m K), as a mean over directions. That and the figures below may be far off, and count as no values. In our tests, crystals that were too anharmonic mostly came out at 0.4 to 0.9 times their measured conductivities, but CuI at 4 times. The force constants were fitted to the forces in 178 randomly displaced supercells, with Born charges found by perturbation theory with r²SCAN.", "By direction, the solution came to 0.77 W/(m K) along a, 0.84 along b and 0.57 along c, and its principal values are 0.55, 0.77 and 0.84. The lowest lies 3° from the normal to a and b.", "The heat capacity is 1.25 MJ/(m³ K). In displacements as large as classical thermal motion's, the cubic forces are 31% of the harmonic ones. The strongest bonds set that figure, which says little of a loosely held atom. Over all the modes, most of which carry little heat, the phonons' widths are on average 6.6% of their frequencies. Four-phonon collisions make 16% of the scattering of those that carry the heat.", "Half of the heat is carried by phonons below 32 cm⁻¹, and nine tenths below 93, in a spectrum that reaches 196. Half is carried by free paths of over 8.4 nm, in modes that hold 1.6% of the heat capacity. Half is carried by phonons that are faster than 1.5 km/s, and half by those that live longer than 5.0 ps. These medians follow whichever modes still carry the heat, so more scattering can raise them.", "By frequency, in steps of 20 cm⁻¹ from zero, the shares of the heat are 28, 37, 16, 7, 3, 3 and 1%, with 4% above 140. By branch, counted from the lowest at each wavevector, the first 6 carry 32, 20, 21, 4, 4 and 2%, and the other 18 together 18%.", "These are the 8 modes with the largest shares of the heat on this mesh of 1,377 wavevectors, each with its number of equivalent wavevectors, its frequency, speed and lifetime, and their joint share: branch 3 at q = (0, 0, 1/9), ×2, 14 cm⁻¹, 3.0 km/s, 36 ps, 2.3%; branch 1 at q = (0, 1/17, 1/9), ×4, 11 cm⁻¹, 1.8 km/s, 58 ps, 2.3%; branch 3 at q = (1/9, 0, 0), ×2, 16 cm⁻¹, 3.2 km/s, 27 ps, 2.2%; branch 1 at q = (1/9, 0, −1/9), ×2, 9 cm⁻¹, 1.6 km/s, 100 ps, 1.9%; branch 3 at q = (0, 1/17, 0), ×2, 16 cm⁻¹, 3.4 km/s, 24 ps, 1.9%; branch 2 at q = (1/9, 0, −1/9), ×2, 9 cm⁻¹, 1.6 km/s, 61 ps, 1.2%; branch 1 at q = (0, 1/17, 0), ×2, 7 cm⁻¹, 1.5 km/s, 75 ps, 1.1%; branch 1 at q = (1/9, 1/17, 1/9), ×4, 15 cm⁻¹, 1.6 km/s, 40 ps, 1.1%. The modes nearest Γ also stand for the longer waves that the mesh misses, so their shares, and those of the lowest frequencies, depend on the mesh. The four-phonon rates are sampled at random, so the lifetime and share of a mode that is scattered mostly that way can be far off.", "It would be 18% higher without four-phonon scattering, the same with one isotope of each element, and the same by relaxation times, which treat every collision as resisting the flow. Tunnelling between modes gives 21% of it, or 0.15 W/(m K), which is left out of the shares of the heat above. Our own correction for the longest sound waves, which phono3py's mesh samples poorly, gives 8% of the conductivity. In grains of 100 nm, whose walls scatter every phonon, it is 0.63 W/(m K), or 88% as much. That includes 0.15 W/(m K) of tunnelling, which was calculated again with the walls' scattering added to the modes' widths. Of the heat in those grains, tunnelling aside, half is carried below 35 cm⁻¹ and nine tenths below 101, and the lowest three branches carry 68%. With tunnelling, the conductivity within such a grain is 0.66 W/(m K) along a, 0.75 along b and 0.49 along c. Tunnelling isn't calculated again for the mean values without four-phonon scattering and with one isotope of each element, but is held at 0.15 W/(m K).", "By the fitted force constants, the lowest optical mode at Γ is 43 cm⁻¹, moving the atoms mostly along b, with 61% of its kinetic energy on Pb, 18% on Th and 12% on Rb (12% on Rb1); and the lowest mode of the waves that double the cell, at q = (1/2, 0, 1/2), is 26 cm⁻¹, with 42% of its kinetic energy on Pb, 36% on Se (28% on Se1) and 22% on Rb (22% on Rb2). Under 40 cm⁻¹ the fit can be off by tens of cm⁻¹, and can hide a weak instability. A mode can be low because its atoms are heavy, so these shares needn't show which atom is held most loosely.", "At 600 K its phonons are strongly damped. Heat then also shifts their frequencies, which is left out, and can change the value by a third or more.", "A separate calculation of its harmonic spectrum, by frozen waves, found no imaginary mode at its own wavevectors.", "The remaining notes are on the crystal's structure and ground state.", "Spin–orbit coupling narrows the gap in r²SCAN+rVV10 little, if at all. In our tests on such compounds of Pb, Bi or Po, that gap was typically 20 to 30% narrower than HSE06's, which may itself be too wide."]}, "run_times": {"this_property": ["Drawing of randomly displaced supercells: 1 s on 4 vCPUs (AMD EPYC).", "r²SCAN+rVV10 single point, 138 runs: from 7 s (40 atoms, 4 k-points) to 34 s (40 atoms, 8 k-points) on 16 vCPUs, summing to 39 min.", "r²SCAN+rVV10 single point, 44 runs: from 25 s to 60 s (both of those: 24 atoms, 8 k-points) on 4 vCPUs (Intel Xeon), summing to 30 min.", "r²SCAN DFPT permittivity and Born charges with their ground state (8 atoms, 54 k-points, further k-points of its own for the field's response): 26 s on 16 vCPUs (Intel Xeon).", "phono3py and FourPhonon, phonon Boltzmann transport with three-phonon scattering and randomly sampled four-phonon processes, after a fit of force constants to given forces (8 atoms, 1,377 three-phonon q-points): 5.2 min on 16 vCPUs (AMD EPYC).", "Together these used 14 vCPU-hours."]}}